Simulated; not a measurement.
{"formula": "Ba2SmInSe5", "space_group": "Cmc2_1", "property": "surface energy and band edges", "of": {"face": "(0 1 0)", "termination": "Se, with InSe at 1.04 Å beneath it as cut"}, "method": {"name": "r²SCAN+rVV10 on a slab", "program": "our DFT code", "known_error": "In our r²SCAN tests on ten faces, ionisation energies were 0.8 eV too low on average and up to 1.7 (MgO and ZnO), and seven faces' affinities 0.4 eV off on average and up to 1.2; the surface energy is untested."}, "notes": ["The band edges are the crystal's own, and leave out the face's states in the gap.", "The cut isn't flat, but goes round some atoms.", "The cut breaks 10.5 Ba–Se (3.28 to 3.57 Å) bonds per nm², for the two new faces together.", "The band edges leave out the 4f levels of Sm, which may really lie in the gap and set the ionisation energy or the affinity.", "The slab is bare and stoichiometric. A learned potential (PET-OMat) chose its cut and starting positions, from which r²SCAN+rVV10 relaxed it, with its middle held. A reconstruction may have been missed.", "The remaining notes are on the crystal's structure and ground state.", "Sm is calculated as trivalent, with its 4f electrons held in the core, so their moment and levels are left out. Its PAW file is pslibrary's, regenerated with an added f projector that was set by agreement with VASP.", "Sm's empty 4f level may really lie below the conduction band, and narrow the gap.", "The gap in r²SCAN+rVV10 is typically 20 to 30% too narrow, by our tests."], "values": {"surface_energy_J_per_m2": 0.53, "ionisation_energy_eV": 6.06, "electron_affinity_eV": 4.54, "gap_at_face_eV": 0.93, "filled_surface_states_above_valence_top_eV": 0.59, "tensile_surface_stress_averaged_over_directions_N_per_m": 0.4, "outer_atoms_move_out_from_slab_middle_A": {"Se": -0.04}}, "structure": {"cell": {"a": 4.302, "b": 18.905, "c": 13.325}, "sites": [["Ba", "4a", 0, 0.1164, 0], ["Ba", "4a", 0, 0.1312, 0.3675], ["Sm", "4a", 0, 0.211, 0.6646], ["In", "4a", 0, 0.4486, 0.2449], ["Se", "4a", 0, 0.0481, 0.6322], ["Se", "4a", 0, 0.2909, 0.021], ["Se", "4a", 0, 0.3143, 0.3158], ["Se", "4a", 0, 0.3588, 0.6813], ["Se", "4a", 0, 0.4948, 0.9166]], "relaxed_in": "r²SCAN+rVV10", "starting_structure": "a measured one from the Crystallography Open Database", "slab": {"atoms": 54, "thickness_A": 28.4, "surface_cell": {"a": 4.3, "b": 13.32, "gamma": 90.0}}}, "ground_state": {"method": "r²SCAN+rVV10", "program": "our DFT code", "energy_above_hull_meV_per_atom": 0, "magnetic_order_without_4f_moments": "none"}, "notes_on_the_results": {"notes": ["A calculation of the band edges in HSE06 failed."]}, "run_times": {"this_property": ["The learned potential PET-OMat, first guess at the structure, which DFT may not use (18 atoms): 8 s on 4 vCPUs (Intel Xeon).", "The learned potential PET-OMat, screening and relaxations of candidate slabs, 5 runs (at most 128 atoms): from 50 s (1 face) to 5.0 min (14 faces) on 16 vCPUs, summing to 12 min.", "Our DFT code, r²SCAN+rVV10 relaxation in a fixed cell (36 atoms, 8 k-points, cell with vacuum, 7 steps): 6.3 min on 4 vCPUs (Intel Xeon 6975P-C).", "Our DFT code, r²SCAN+rVV10 relaxation in a fixed cell, 5 runs (cell with vacuum): from 76 s (54 atoms, 8 k-points, 5 steps) to 25 min (180 atoms, 3 k-points, 8 steps) on 16 vCPUs (Intel Xeon), summing to 41 min.", "Our DFT code, r²SCAN+rVV10 relaxation in a fixed cell (90 atoms, 18 k-points, cell with vacuum, 8 steps): 13 min on 32 vCPUs (Intel Xeon).", "Our DFT code, r²SCAN+rVV10 single point, 9 runs: from 47 s (18 atoms, 30 k-points) to 7.0 min (54 atoms, 10 k-points, cell with vacuum) on 4 vCPUs (Intel Xeon), summing to 17 min.", "Our DFT code, r²SCAN+rVV10 single point, 4 runs: from 6 s (54 atoms, 21 k-points, cell with vacuum) to 19 s (108 atoms, 18 k-points, cell with vacuum) on one H100 GPU, summing to 44 s.", "Our DFT code, r²SCAN+rVV10 single point, 19 runs: from 16 s (36 atoms, 8 k-points, cell with vacuum) to 24 min (90 atoms, 26 k-points, cell with vacuum) on 16 vCPUs, summing to 2.2 h.", "Our DFT code, r²SCAN+rVV10 single point (180 atoms, 14 k-points, cell with vacuum): 39 min on 32 vCPUs (Intel Xeon).", "Our DFT code, r²SCAN+rVV10 single point with band energies, 2 runs (cell with vacuum): 7.1 min (54 atoms, 21 k-points, bands at 21 k-points) and 20 min (90 atoms, 26 k-points, bands at 14 k-points) on 16 vCPUs (Intel Xeon).", "Our DFT code, r²SCAN+rVV10 single point with band energies, 2 runs (18 atoms, 20 k-points, bands at 1 k-point): 24 to 41 s each on 4 vCPUs (Intel Xeon).", "Our DFT code, r²SCAN+rVV10 single point with band energies (180 atoms, 4 k-points, bands at 11 k-points, cell with vacuum): 20 min on 32 vCPUs (Intel Xeon).", "Our DFT code, HSE06 single point (18 atoms, 20 k-points): 3.4 min on 32 vCPUs (Intel Xeon).", "Our DFT code, HSE06 single point, unfinished (36 atoms, 8 k-points, cell with vacuum): 10 h on 16 vCPUs (Intel Xeon).", "Our DFT code, HSE06 single point, out of memory (108 atoms, 2 k-points, cell with vacuum): 23 s on 16 vCPUs (Intel Xeon).", "Together these used 259 vCPU-hours and 44 s of an H100.", "These runs were for 7 cuts of its faces together."]}}